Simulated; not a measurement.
{"material": "amorphous Sc₀.₈Al₀.₂O₁.₅ on Si", "family": "amorphous insulators on silicon, germanium and other cubic channels", "design": {"channel": "Si", "host": "Sc", "guest": "Al", "share": 0.2, "nitrogen": 0}, "what": "one periodic stack of amorphous Sc₀.₈Al₀.₂O₁.₅ and Si(001), with two interfaces", "formula": "Al10Sc40O91Si88", "method": "A stack is periodic, with two abrupt interfaces on Si(001), and has no native oxide, interlayer, hydrogen or fixed charge. The insulator has just enough extra anions to take the electrons of the faces' cut bonds. The insulator was melted and quenched between the faces by the learned potential PET-MAD, with every mass set to 25 u, under restraints that keep the channel whole, its back bonds free of anions, the anions apart and the film unpolarised. Then r²SCAN relaxed it for up to about eight steps at one k-point, with the channel's inner planes held, and lined up the two sides by the potentials at their atoms. The insulator's edges are medians over 6 cells of the glass alone, which PET-MAD quenched and r²SCAN relaxed. They are from PBE0 with 1/ε∞ of exact exchange, in one snapshot of PET-MAD's zero-point and 300 K vibrations. The channel's edges are HSE06's at r²SCAN's lattice, with the valence edge raised as spin–orbit coupling raises r²SCAN's. The code is our DFT code, but for the channel's lattice and spin–orbit shift and the glass's ε∞, which are VASP's.", "check_against_measurements": {"summary": "This method failed its check, against internal photoemission from one group on 12 channels and photoemission from seven groups on silicon. Between channels, a change in the insulator's conduction edge over the channel's valence edge was 0.68 eV off (root mean square), where 0.5 was allowed and predicting no change gives 0.70. A change of insulator was 0.69 eV off for electrons, against 0.64, and 0.87 for holes, against 0.92. Without silica, both were about twice as far off as predicting no change. Against internal photoemission, the conduction edges of insulators other than silica lay 0.5 eV too low on silicon, on average, and 0.5 eV too high on germanium. Barriers for holes were 0.7 eV too high on average, and Al₂O₃'s and HfO₂'s on silicon 0.9 to 2.3 eV too high. Nine of the alloy channels weren't compared, SiGe among them. The channel's gap, which the barrier for electrons subtracts, is unchecked, as are the density, the permittivity and the bonds.", "properties": {}}, "caveats": ["The potential feels no long-range field, and it sets where the ions near the interface end up, and so the interface's dipole. Melting eight pairs again in r²SCAN moved their mean barriers by up to 0.7 eV, and the standard errors leave that out.", "A stack has a gap if r²SCAN gives it over 0.3 eV at its one k-point. The others are averaged in, and the mean is unsound if they are the majority.", "By our own rule, a cell is partly crystallised if its cations' strongest Bragg peak is over half a perfect crystal's. Glassy ones have 0.15 to 0.4 of it, and some lie between.", "The hybrid's gaps of these glasses can miss those of real films by about 2 eV either way. Silica's is 9.9 eV against a measured 8.9 (Afanas'ev and Stesmans, 2000)."], "against_photoemission": "This very pair wasn't compared. In the check's Sc₂O₃ on Si, the insulator's conduction edge over the channel's valence edge is 0.33 eV below one group's measured value, and the barrier for holes is 0.51 eV above what follows from that group's gap of the insulator. This design may miss by another amount.", "this_stack": {"electron_barrier_ev": 1.541, "hole_barrier_ev": 3.378, "r2scan_gap_at_one_k_point_ev": 1.157}, "mean_of_all_stacks": {"electron_barrier_ev": 1.473, "hole_barrier_ev": 3.447, "percent_with_a_gap": 100.0}, "partly_crystallised": false, "strongest_bragg_peak_of_the_cations": 0.27, "mean_atom_of_the_channel_faces": {"bonds_to_insulator_anions": 2.0, "bonds_to_insulator_cations": 0.0, "bonds_along_the_face": 0.0, "share_with_under_four_bonds": 0.0}, "largest_force_left_ev_angstrom": 0.063, "quench_ps": 14.1, "structure_from_learned_potential": {"lattice_angstrom": [[10.88, 0.0, 0.0], [0.0, 10.88, 0.0], [0.0, 0.0, 31.325]], "sites_fractional": [["Si", 0.9853, 0.9688, 0.4341], ["Si", 0.2856, 0.2656, 0.434], ["Si", 0.9821, 0.4719, 0.4361], ["Si", 0.279, 0.7692, 0.4347], ["Si", 0.4914, 0.9728, 0.4411], ["Si", 0.7749, 0.2578, 0.4386], ["Si", 0.4963, 0.4718, 0.4394], ["Si", 0.7791, 0.7558, 0.4336], ["Si", 0.1314, 0.3706, 0.3935], ["Si", 0.3888, 0.1177, 0.3931], ["Si", 0.1319, 0.8697, 0.3906], ["Si", 0.3858, 0.6191, 0.3946], ["Si", 0.6292, 0.3634, 0.3934], ["Si", 0.8772, 0.1167, 0.3931], ["Si", 0.6294, 0.8688, 0.3941], ["Si", 0.8828, 0.6158, 0.3901], ["Si", 0.0022, 0.2468, 0.3492], ["Si", 0.2517, 0.0032, 0.3484], ["Si", 0.0029, 0.7479, 0.3472], ["Si", 0.252, 0.5017, 0.3495], ["Si", 0.5028, 0.2469, 0.3479], ["Si", 0.7476, 0.9986, 0.3488], ["Si", 0.5034, 0.747, 0.349], ["Si", 0.7472, 0.497, 0.3484], ["Si", 0.125, 0.125, 0.3039], ["Si", 0.375, 0.375, 0.3039], ["Si", 0.125, 0.625, 0.3039], ["Si", 0.375, 0.875, 0.3039], ["Si", 0.625, 0.125, 0.3039], ["Si", 0.875, 0.375, 0.3039], ["Si", 0.625, 0.625, 0.3039], ["Si", 0.875, 0.875, 0.3039], ["Si", 0.0, 0.0, 0.2605], ["Si", 0.25, 0.25, 0.2605], ["Si", 0.0, 0.5, 0.2605], ["Si", 0.25, 0.75, 0.2605], ["Si", 0.5, 0.0, 0.2605], ["Si", 0.75, 0.25, 0.2605], ["Si", 0.5, 0.5, 0.2605], ["Si", 0.75, 0.75, 0.2605], ["Si", 0.125, 0.375, 0.2171], ["Si", 0.375, 0.125, 0.2171], ["Si", 0.125, 0.875, 0.2171], ["Si", 0.375, 0.625, 0.2171], ["Si", 0.625, 0.375, 0.2171], ["Si", 0.875, 0.125, 0.2171], ["Si", 0.625, 0.875, 0.2171], ["Si", 0.875, 0.625, 0.2171], ["Si", 0.0, 0.25, 0.1737], ["Si", 0.25, 0.0, 0.1737], ["Si", 0.0, 0.75, 0.1737], ["Si", 0.25, 0.5, 0.1737], ["Si", 0.5, 0.25, 0.1737], ["Si", 0.75, 0.0, 0.1737], ["Si", 0.5, 0.75, 0.1737], ["Si", 0.75, 0.5, 0.1737], ["Si", 0.125, 0.125, 0.1302], ["Si", 0.375, 0.375, 0.1302], ["Si", 0.125, 0.625, 0.1302], ["Si", 0.375, 0.875, 0.1302], ["Si", 0.625, 0.125, 0.1302], ["Si", 0.875, 0.375, 0.1302], ["Si", 0.625, 0.625, 0.1302], ["Si", 0.875, 0.875, 0.1302], ["Si", 0.998, 0.0047, 0.0858], ["Si", 0.2425, 0.2551, 0.0856], ["Si", 0.0021, 0.5016, 0.0848], ["Si", 0.2462, 0.7506, 0.0866], ["Si", 0.4946, 0.0108, 0.0869], ["Si", 0.745, 0.2546, 0.0837], ["Si", 0.499, 0.5049, 0.0862], ["Si", 0.7491, 0.7499, 0.0875], ["Si", 0.1242, 0.3778, 0.0374], ["Si", 0.3673, 0.1363, 0.0416], ["Si", 0.1259, 0.8803, 0.0434], ["Si", 0.3744, 0.6307, 0.0427], ["Si", 0.6234, 0.3924, 0.0391], ["Si", 0.8766, 0.1305, 0.0399], ["Si", 0.6228, 0.8807, 0.0476], ["Si", 0.8763, 0.6314, 0.0429], ["Si", 0.9753, 0.2749, 0.9922], ["Si", 0.2676, 0.9837, 0.9991], ["Si", 0.9833, 0.7747, 0.0004], ["Si", 0.2699, 0.4941, 0.9963], ["Si", 0.4721, 0.2859, 0.0], ["Si", 0.765, 0.9777, 0.0034], ["Si", 0.4821, 0.7822, 0.0035], ["Si", 0.7767, 0.4981, 0.9945], ["Sc", 0.9096, 0.6223, 0.6014], ["O", 0.2048, 0.2563, 0.5581], ["O", 0.7265, 0.7566, 0.8932], ["O", 0.0747, 0.6977, 0.6353], ["O", 0.0185, 0.9516, 0.6182], ["O", 0.7315, 0.1962, 0.9011], ["O", 0.0106, 0.9587, 0.892], ["O", 0.2048, 0.0199, 0.9547], ["Sc", 0.7191, 0.8218, 0.8227], ["O", 0.1364, 0.319, 0.83], ["Sc", 0.8405, 0.8988, 0.9157], ["Sc", 0.2013, 0.566, 0.6125], ["O", 0.8156, 0.3047, 0.7576], ["Sc", 0.0483, 0.337, 0.5809], ["O", 0.831, 0.762, 0.6374], ["Sc", 0.6821, 0.1147, 0.8425], ["O", 0.3209, 0.8686, 0.6315], ["O", 0.5208, 0.5628, 0.8982], ["O", 0.8178, 0.5058, 0.6451], ["O", 0.0523, 0.5213, 0.5734], ["O", 0.2125, 0.8061, 0.8972], ["O", 0.4691, 0.8034, 0.8763], ["Sc", 0.4511, 0.7365, 0.6588], ["Sc", 0.3443, 0.2985, 0.621], ["O", 0.376, 0.3924, 0.9765], ["Sc", 0.7653, 0.4458, 0.8014], ["O", 0.2512, 0.0676, 0.8658], ["Sc", 0.6693, 0.8162, 0.6027], ["O", 0.8098, 0.4247, 0.8651], ["O", 0.2378, 0.6862, 0.5674], ["Sc", 0.4343, 0.9715, 0.8431], ["O", 0.9623, 0.4655, 0.797], ["Sc", 0.9035, 0.0834, 0.5981], ["O", 0.3786, 0.8845, 0.9899], ["O", 0.8743, 0.7747, 0.7184], ["O", 0.2472, 0.2054, 0.4797], ["O", 0.7266, 0.2867, 0.6786], ["O", 0.7488, 0.6997, 0.4807], ["O", 0.6478, 0.7757, 0.7637], ["O", 0.3796, 0.8741, 0.4498], ["Sc", 0.9961, 0.2764, 0.7841], ["O", 0.8076, 0.6488, 0.8223], ["O", 0.5436, 0.6784, 0.6065], ["O", 0.0291, 0.7299, 0.9538], ["O", 0.7361, 0.1965, 0.5784], ["O", 0.2681, 0.5907, 0.8673], ["O", 0.5032, 0.3245, 0.7395], ["O", 0.03, 0.3225, 0.7199], ["Sc", 0.8358, 0.5888, 0.8877], ["O", 0.551, 0.0191, 0.4851], ["Sc", 0.3089, 0.9696, 0.6848], ["Sc", 0.486, 0.3477, 0.807], ["O", 0.3559, 0.5785, 0.7491], ["O", 0.4026, 0.8183, 0.7179], ["O", 0.5704, 0.5062, 0.4819], ["Al", 0.6158, 0.1206, 0.9287], ["O", 0.5364, 0.0691, 0.8836], ["O", 0.1681, 0.3808, 0.6289], ["Al", 0.1362, 0.663, 0.9171], ["O", 0.6142, 0.4682, 0.5718], ["Sc", 0.7402, 0.6676, 0.6879], ["Sc", 0.8631, 0.3943, 0.7012], ["Sc", 0.2555, 0.7397, 0.7572], ["O", 0.7409, 0.2143, 0.488], ["O", 0.4576, 0.0618, 0.7141], ["Sc", 0.7092, 0.5395, 0.5243], ["Sc", 0.9229, 0.6601, 0.7721], ["Al", 0.1717, 0.9693, 0.9034], ["O", 0.5109, 0.389, 0.6389], ["O", 0.6173, 0.8302, 0.6708], ["O", 0.0583, 0.0841, 0.7839], ["O", 0.5846, 0.5055, 0.8006], ["O", 0.8807, 0.8644, 0.452], ["Sc", 0.5291, 0.6346, 0.7613], ["Sc", 0.1176, 0.6358, 0.5204], ["Sc", 0.1234, 0.251, 0.6736], ["Sc", 0.6179, 0.0695, 0.5428], ["O", 0.8728, 0.8772, 0.9848], ["O", 0.2301, 0.5578, 0.9501], ["Al", 0.5708, 0.7115, 0.9088], ["O", 0.5826, 0.9718, 0.8081], ["O", 0.2133, 0.7095, 0.4747], ["Sc", 0.5667, 0.9173, 0.7298], ["Sc", 0.959, 0.0118, 0.832], ["O", 0.8103, 0.5469, 0.7353], ["Al", 0.3229, 0.7422, 0.8606], ["O", 0.5316, 0.21, 0.9617], ["O", 0.8928, 0.1833, 0.8353], ["O", 0.1058, 0.6618, 0.7864], ["O", 0.0392, 0.0214, 0.4777], ["O", 0.9782, 0.2278, 0.6299], ["Sc", 0.1367, 0.1097, 0.5203], ["Sc", 0.8855, 0.2766, 0.8911], ["Sc", 0.3597, 0.2015, 0.7337], ["O", 0.5661, 0.5961, 0.7002], ["Sc", 0.1111, 0.5164, 0.8296], ["O", 0.0256, 0.5258, 0.4807], ["O", 0.2227, 0.9801, 0.5535], ["O", 0.9968, 0.2442, 0.9426], ["O", 0.8669, 0.3783, 0.9927], ["Sc", 0.8499, 0.8179, 0.5222], ["O", 0.3608, 0.4434, 0.5727], ["O", 0.9544, 0.9975, 0.7064], ["O", 0.7884, 0.9661, 0.8602], ["O", 0.5547, 0.7371, 0.9626], ["O", 0.0257, 0.5885, 0.8833], ["O", 0.0096, 0.7686, 0.5459], ["Sc", 0.6682, 0.2155, 0.7342], ["Al", 0.2645, 0.222, 0.843], ["Sc", 0.373, 0.019, 0.5883], ["O", 0.7809, 0.9513, 0.5595], ["O", 0.9653, 0.1825, 0.5452], ["O", 0.1599, 0.8717, 0.7201], ["O", 0.8752, 0.3686, 0.4478], ["O", 0.3858, 0.37, 0.4566], ["O", 0.3152, 0.1211, 0.6366], ["O", 0.6379, 0.2573, 0.807], ["Al", 0.4838, 0.5224, 0.601], ["O", 0.7104, 0.0049, 0.9544], ["Al", 0.822, 0.2597, 0.5339], ["O", 0.1992, 0.11, 0.7118], ["Sc", 0.1516, 0.8375, 0.5872], ["Sc", 0.6981, 0.3615, 0.6172], ["Al", 0.8416, 0.928, 0.7381], ["Sc", 0.3581, 0.3074, 0.5268], ["Sc", 0.3762, 0.4729, 0.9052], ["O", 0.3261, 0.8163, 0.8107], ["O", 0.7174, 0.0304, 0.7347], ["O", 0.361, 0.5737, 0.6474], ["Sc", 0.9855, 0.8347, 0.6668], ["O", 0.453, 0.1802, 0.5583], ["O", 0.3734, 0.3336, 0.8644], ["O", 0.5452, 0.9508, 0.5829], ["O", 0.3046, 0.3238, 0.6888], ["Al", 0.0904, 0.0135, 0.7354], ["O", 0.838, 0.4116, 0.5492], ["O", 0.3574, 0.1951, 0.7973], ["O", 0.7712, 0.6865, 0.5612], ["O", 0.8811, 0.8828, 0.7911], ["Sc", 0.4291, 0.4607, 0.6969], ["O", 0.771, 0.5542, 0.9474]]}, "structure_after_r2scan": {"lattice_angstrom": [[10.88, 0.0, 0.0], [0.0, 10.88, 0.0], [0.0, 0.0, 31.325]], "sites_fractional": [["Si", 0.9826, 0.97, 0.4335], ["Si", 0.2841, 0.264, 0.4327], ["Si", 0.9861, 0.4701, 0.4351], ["Si", 0.2768, 0.7717, 0.4345], ["Si", 0.4916, 0.9726, 0.4395], ["Si", 0.7742, 0.2617, 0.4373], ["Si", 0.4929, 0.4721, 0.438], ["Si", 0.779, 0.7543, 0.4323], ["Si", 0.1317, 0.3685, 0.3923], ["Si", 0.389, 0.1176, 0.3926], ["Si", 0.1305, 0.8713, 0.3907], ["Si", 0.3825, 0.6201, 0.3949], ["Si", 0.6281, 0.3655, 0.3929], ["Si", 0.8752, 0.1176, 0.3929], ["Si", 0.629, 0.8673, 0.3935], ["Si", 0.8854, 0.6152, 0.39], ["Si", 0.0009, 0.2461, 0.3486], ["Si", 0.2513, 0.003, 0.3481], ["Si", 0.0033, 0.7488, 0.347], ["Si", 0.252, 0.5016, 0.349], ["Si", 0.5027, 0.2475, 0.3474], ["Si", 0.7472, 0.9982, 0.3484], ["Si", 0.5016, 0.7462, 0.3486], ["Si", 0.7482, 0.4979, 0.3481], ["Si", 0.125, 0.125, 0.3039], ["Si", 0.375, 0.375, 0.3039], ["Si", 0.125, 0.625, 0.3039], ["Si", 0.375, 0.875, 0.3039], ["Si", 0.625, 0.125, 0.3039], ["Si", 0.875, 0.375, 0.3039], ["Si", 0.625, 0.625, 0.3039], ["Si", 0.875, 0.875, 0.3039], ["Si", 0.0, 0.0, 0.2605], ["Si", 0.25, 0.25, 0.2605], ["Si", 0.0, 0.5, 0.2605], ["Si", 0.25, 0.75, 0.2605], ["Si", 0.5, 0.0, 0.2605], ["Si", 0.75, 0.25, 0.2605], ["Si", 0.5, 0.5, 0.2605], ["Si", 0.75, 0.75, 0.2605], ["Si", 0.125, 0.375, 0.2171], ["Si", 0.375, 0.125, 0.2171], ["Si", 0.125, 0.875, 0.2171], ["Si", 0.375, 0.625, 0.2171], ["Si", 0.625, 0.375, 0.2171], ["Si", 0.875, 0.125, 0.2171], ["Si", 0.625, 0.875, 0.2171], ["Si", 0.875, 0.625, 0.2171], ["Si", 0.0, 0.25, 0.1737], ["Si", 0.25, 0.0, 0.1737], ["Si", 0.0, 0.75, 0.1737], ["Si", 0.25, 0.5, 0.1737], ["Si", 0.5, 0.25, 0.1737], ["Si", 0.75, 0.0, 0.1737], ["Si", 0.5, 0.75, 0.1737], ["Si", 0.75, 0.5, 0.1737], ["Si", 0.125, 0.125, 0.1302], ["Si", 0.375, 0.375, 0.1302], ["Si", 0.125, 0.625, 0.1302], ["Si", 0.375, 0.875, 0.1302], ["Si", 0.625, 0.125, 0.1302], ["Si", 0.875, 0.375, 0.1302], ["Si", 0.625, 0.625, 0.1302], ["Si", 0.875, 0.875, 0.1302], ["Si", 0.9972, 0.0045, 0.0858], ["Si", 0.2414, 0.2549, 0.0855], ["Si", 0.0005, 0.5015, 0.0848], ["Si", 0.2452, 0.7508, 0.0867], ["Si", 0.4936, 0.0109, 0.087], ["Si", 0.7441, 0.2552, 0.0839], ["Si", 0.4981, 0.5049, 0.0861], ["Si", 0.7486, 0.75, 0.0877], ["Si", 0.1198, 0.3763, 0.0371], ["Si", 0.364, 0.1336, 0.0415], ["Si", 0.123, 0.8784, 0.043], ["Si", 0.3717, 0.6297, 0.0426], ["Si", 0.6209, 0.3904, 0.039], ["Si", 0.8738, 0.13, 0.04], ["Si", 0.6198, 0.8791, 0.0478], ["Si", 0.8729, 0.6287, 0.0426], ["Si", 0.9704, 0.2725, 0.9919], ["Si", 0.2649, 0.9806, 0.9988], ["Si", 0.9795, 0.7719, 0.0004], ["Si", 0.2658, 0.4926, 0.9969], ["Si", 0.4681, 0.2836, 0.0007], ["Si", 0.7622, 0.9764, 0.0041], ["Si", 0.4793, 0.7808, 0.0037], ["Si", 0.7723, 0.4959, 0.9946], ["Sc", 0.9006, 0.6239, 0.5995], ["O", 0.2001, 0.2587, 0.5579], ["O", 0.72, 0.7526, 0.8927], ["O", 0.0666, 0.7002, 0.6356], ["O", 0.0074, 0.953, 0.6173], ["O", 0.7216, 0.1939, 0.901], ["O", 0.0041, 0.9547, 0.892], ["O", 0.2018, 0.0151, 0.954], ["Sc", 0.7105, 0.8187, 0.8236], ["O", 0.127, 0.3157, 0.8301], ["Sc", 0.8338, 0.8952, 0.9165], ["Sc", 0.1917, 0.5689, 0.6132], ["O", 0.8051, 0.3041, 0.7578], ["Sc", 0.0428, 0.3391, 0.5801], ["O", 0.8221, 0.7612, 0.6365], ["Sc", 0.6737, 0.1102, 0.8434], ["O", 0.3145, 0.8691, 0.631], ["O", 0.5121, 0.5572, 0.8986], ["O", 0.8084, 0.5063, 0.6445], ["O", 0.0461, 0.5235, 0.5734], ["O", 0.2066, 0.8001, 0.8963], ["O", 0.4642, 0.7948, 0.8762], ["Sc", 0.4426, 0.736, 0.6581], ["Sc", 0.335, 0.2987, 0.6196], ["O", 0.3713, 0.3903, 0.9771], ["Sc", 0.7575, 0.4456, 0.8021], ["O", 0.2437, 0.0611, 0.8645], ["Sc", 0.6607, 0.8168, 0.6017], ["O", 0.802, 0.4215, 0.8652], ["O", 0.2307, 0.6881, 0.568], ["Sc", 0.4282, 0.9639, 0.8451], ["O", 0.9541, 0.4631, 0.7969], ["Sc", 0.8942, 0.0871, 0.5967], ["O", 0.3763, 0.8825, 0.9887], ["O", 0.8634, 0.7731, 0.718], ["O", 0.2435, 0.2063, 0.4789], ["O", 0.7158, 0.2855, 0.6785], ["O", 0.7481, 0.6987, 0.4796], ["O", 0.6362, 0.7736, 0.7647], ["O", 0.3784, 0.8763, 0.4491], ["Sc", 0.9854, 0.2742, 0.7844], ["O", 0.7986, 0.6437, 0.822], ["O", 0.5356, 0.6787, 0.6058], ["O", 0.0228, 0.7278, 0.9531], ["O", 0.7304, 0.2021, 0.5772], ["O", 0.2615, 0.583, 0.8666], ["O", 0.4942, 0.3214, 0.7386], ["O", 0.0196, 0.3202, 0.7199], ["Sc", 0.83, 0.5856, 0.8883], ["O", 0.5516, 0.0194, 0.4838], ["Sc", 0.3001, 0.9672, 0.6847], ["Sc", 0.4758, 0.3427, 0.8066], ["O", 0.347, 0.5751, 0.7477], ["O", 0.3943, 0.8147, 0.717], ["O", 0.5635, 0.5068, 0.4814], ["Al", 0.6096, 0.1167, 0.9298], ["O", 0.5302, 0.0614, 0.8853], ["O", 0.1603, 0.3819, 0.6285], ["Al", 0.1302, 0.6585, 0.9172], ["O", 0.6081, 0.4702, 0.5717], ["Sc", 0.7328, 0.6623, 0.6867], ["Sc", 0.8534, 0.3911, 0.7011], ["Sc", 0.2472, 0.7364, 0.7569], ["O", 0.7371, 0.2198, 0.4868], ["O", 0.448, 0.0574, 0.7141], ["Sc", 0.7008, 0.5423, 0.5232], ["Sc", 0.9145, 0.6576, 0.772], ["Al", 0.1652, 0.9634, 0.9033], ["O", 0.5022, 0.3889, 0.6379], ["O", 0.6089, 0.8297, 0.6702], ["O", 0.048, 0.0826, 0.7835], ["O", 0.5758, 0.5, 0.7993], ["O", 0.8779, 0.8646, 0.4509], ["Sc", 0.5191, 0.6322, 0.7612], ["Sc", 0.1156, 0.6367, 0.5197], ["Sc", 0.1146, 0.2518, 0.6732], ["Sc", 0.6123, 0.0729, 0.5414], ["O", 0.869, 0.8752, 0.9851], ["O", 0.2252, 0.5539, 0.9499], ["Al", 0.5659, 0.7046, 0.9095], ["O", 0.5756, 0.9679, 0.8101], ["O", 0.2084, 0.7193, 0.4755], ["Sc", 0.559, 0.9129, 0.7285], ["Sc", 0.9513, 0.0088, 0.8324], ["O", 0.8034, 0.5453, 0.7346], ["Al", 0.3179, 0.7337, 0.8605], ["O", 0.5251, 0.2092, 0.9614], ["O", 0.8829, 0.1806, 0.8355], ["O", 0.0981, 0.6575, 0.7858], ["O", 0.0329, 0.0216, 0.4781], ["O", 0.9699, 0.2304, 0.6294], ["Sc", 0.131, 0.1131, 0.5194], ["Sc", 0.8768, 0.2733, 0.8921], ["Sc", 0.3505, 0.2, 0.7321], ["O", 0.5584, 0.5953, 0.6999], ["Sc", 0.1038, 0.5124, 0.8298], ["O", 0.0367, 0.5178, 0.48], ["O", 0.214, 0.9836, 0.5538], ["O", 0.9918, 0.2373, 0.9422], ["O", 0.8618, 0.3761, 0.9887], ["Sc", 0.8441, 0.8212, 0.5211], ["O", 0.3542, 0.444, 0.5714], ["O", 0.9458, 0.9951, 0.7065], ["O", 0.7826, 0.9626, 0.8608], ["O", 0.5522, 0.7356, 0.9627], ["O", 0.0198, 0.5845, 0.8832], ["O", 0.0009, 0.7661, 0.5459], ["Sc", 0.6581, 0.2128, 0.7345], ["Al", 0.2552, 0.2176, 0.8425], ["Sc", 0.3672, 0.0191, 0.5876], ["O", 0.776, 0.9555, 0.5589], ["O", 0.9594, 0.1871, 0.5445], ["O", 0.1536, 0.8716, 0.7207], ["O", 0.8762, 0.3703, 0.4472], ["O", 0.3828, 0.3696, 0.4549], ["O", 0.3098, 0.1212, 0.636], ["O", 0.6252, 0.248, 0.8059], ["Al", 0.4757, 0.5227, 0.6], ["O", 0.7076, 0.0037, 0.9549], ["Al", 0.8165, 0.2661, 0.5328], ["O", 0.1891, 0.1087, 0.7104], ["Sc", 0.1422, 0.84, 0.5866], ["Sc", 0.6882, 0.3624, 0.6173], ["Al", 0.8338, 0.9255, 0.7386], ["Sc", 0.3524, 0.3093, 0.5254], ["Sc", 0.3684, 0.4655, 0.9059], ["O", 0.3226, 0.8071, 0.8104], ["O", 0.709, 0.027, 0.735], ["O", 0.3541, 0.5732, 0.6467], ["Sc", 0.9735, 0.8356, 0.6659], ["O", 0.4461, 0.1807, 0.5572], ["O", 0.3653, 0.3272, 0.8638], ["O", 0.5405, 0.953, 0.582], ["O", 0.2955, 0.3237, 0.6878], ["Al", 0.0817, 0.0129, 0.7352], ["O", 0.8329, 0.4185, 0.5475], ["O", 0.3431, 0.1966, 0.7955], ["O", 0.7624, 0.6908, 0.5603], ["O", 0.8721, 0.8787, 0.7914], ["Sc", 0.4215, 0.459, 0.6965], ["O", 0.7633, 0.5554, 0.9476]]}, "definitions": "The barrier for holes is the channel's valence edge less the insulator's, and that for electrons is the insulator's conduction edge less the channel's. By our own rule, the glass's valence edge passes over one filled level for every 20 anions, which in oxides usually puts it 0.2 to 0.7 eV under the highest, and with nitrogen can put it further. Its conduction edge passes over up to as many empty levels that are spread over fewer than ten atoms.", "run_times": ["r²SCAN and HSE06 on the channel's crystal in our DFT code (8 atoms): 26 s on 16 vCPUs (Intel Xeon).", "melt, quench and vibrations of the glass with PET-MAD, 6 runs (110 atoms): 2,242 to 2,596 s each on 4 vCPUs (AMD EPYC).", "r²SCAN relaxation of the glass in our DFT code, 6 runs (110 atoms): 73 to 520 s each on 16 vCPUs (AMD EPYC, Intel Xeon).", "levels of the glass in our DFT code, once with HSE06 and twice with dielectric-dependent PBE0, 6 runs (110 atoms): 226 to 497 s each on 16 vCPUs (AMD EPYC, Intel Xeon).", "melt and quench of the insulator on the channel with PET-MAD, 10 runs (229 atoms): 603 to 1,257 s each on 16 vCPUs (AMD EPYC, Intel Xeon).", "r²SCAN relaxation of the stack in our DFT code, 10 runs (229 atoms): 97 to 356 s each on 16 vCPUs (AMD EPYC, Intel Xeon)."]}